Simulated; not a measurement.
{"material": "amorphous Al₅₇Si₂₃Mg₂₀ oxide", "family": "silicate glasses and oxynitrides", "design": {"base": "Al", "second": "Si", "second_percent": 23, "third": "Mg", "third_percent": 20, "fourth": null, "fourth_percent": 0, "nitrogen": 0}, "nominal_atomic_percent": {"Al": 22.66, "Mg": 7.95, "O": 60.24, "Si": 9.15}, "method": "One cell of this glass, which learned potentials quenched from the melt and DFT then relaxed. One cell's values scatter about the glass's. Springs kept the hot anions from pairing. So fast a quench leaves more disorder than a real glass has, and the composition may really crystallise or unmix. VASP then calculated the cells in r²SCAN+rVV10 at one k-point, without spin. A cell counts as relaxed if no force is over 0.15 eV/Å. A learned potential proposes how the ions follow a strain or a field, and directions in which it slides are pinned. That can leave one cell's modulus a fifth too high. The moduli are Voigt's averages, an upper bound. Neighbours are counted within 1.32 times the cation's usual distance to its three nearest anions, and their means are over the cations. The mean bond length averages each kind of bond's median. The formation energy is from the elements' crystals and molecules, whose runs had their own cutoff and k-meshes, with no correction. The electrons' responses are plain r²SCAN's. The spectrum is of independent electrons on a finer mesh, with the empty bands raised by HSE06's shift. Tauc's line is fitted where α is 30,000 to 200,000 per cm, and no gap is given where it ends well below the cells' lowest transitions. The index is at 633 nm, from ε∞ in a finite field, with that spectrum's dispersion.", "check_against_measurements": {"summary": "Against measurements on dense films and bulk glasses of oxides and oxynitrides, this method's mean error, and its root-mean-square error in a change, were: density 1% low and 5% (45 cases); Young's modulus 18% low and 21% (29 cases); index 1% high and 3% (34 cases); dielectric constant κ 3% low and 37% (76 cases); Tauc gap 13% low and 23% (31 cases, and 1 with no value). Over amorphous materials of all sorts, they were 1% high and 2% for 50 bond lengths, and 1% high and 13% for 53 coordination numbers. No formation energy or thermal conductivity was compared.", "properties": {"density": {"bar": "met", "least_change_taken_as_resolved": "12%"}, "Young's modulus": {"bar": "missed, with an error in a change of 21% (23% among films), against a bar of 11% and 64% for predicting no change", "least_change_taken_as_resolved": "26%"}, "refractive index": {"bar": "missed, with an error in a change of 4.1% among films, against a bar of 3.5% and 19% for predicting no change", "least_change_taken_as_resolved": "7%"}, "dielectric constant κ": {"bar": "missed, with an error in a change of 37% (45% among films), against a bar of 15% and 90% for predicting no change", "least_change_taken_as_resolved": "57%"}, "Tauc gap": {"bar": "missed, with an error in a change of 23%, against a bar of 9% and 39% for predicting no change", "least_change_taken_as_resolved": "26%"}, "mean bond length": {"bar": "missed, with an error in a change of 2.7% among films, against a bar of 2% and 22% for predicting no change", "least_change_taken_as_resolved": "4%"}, "mean coordination number": {"bar": "missed, with an error in a change of 13% (15% among films), against a bar of 10% and 69% for predicting no change", "least_change_taken_as_resolved": "17%"}}}, "atoms_in_the_cell": {"Al": 24, "Mg": 8, "O": 62, "Si": 9}, "density_g_per_cm3": 2.8, "youngs_modulus_gpa": 103.383, "mean_coordination": 4.512, "mean_bond_length_angstrom": 1.829, "formation_energy_ev_per_atom": -3.081, "static_dielectric_constant": 7.259, "refractive_index": 1.605, "tauc_gap_ev": 5.541, "bulk_modulus_gpa": 82.564, "shear_modulus_gpa": 40.03, "electronic_dielectric_constant": 2.539, "hse06_gap_between_levels_at_gamma_ev": 5.275, "failures": [], "structure_from_the_learned_potential": {"cubic_cell_side_angstrom": 10.751, "positions_angstrom": {"Al": [[9.746, 3.756, 5.869], [2.836, 2.88, 1.247], [10.256, 7.018, 10.146], [9.218, 8.268, 4.591], [8.865, 5.491, 3.376], [3.844, 5.78, 5.082], [8.998, 0.353, 9.474], [10.408, 2.809, 8.158], [2.989, 6.656, 8.153], [5.849, 6.048, 9.245], [8.113, 2.433, 4.251], [7.221, 1.866, 7.315], [5.948, 2.166, 2.44], [7.641, 8.622, 10.264], [8.82, 2.576, 0.951], [5.165, 2.99, 8.635], [5.506, 3.497, 5.428], [6.826, 6.334, 6.281], [7.628, 9.361, 7.151], [5.547, 9.716, 1.086], [3.326, 0.475, 10.202], [2.338, 10.405, 4.44], [0.512, 1.147, 0.87], [4.929, 8.788, 9.502]], "Mg": [[1.473, 5.438, 2.086], [7.983, 10.732, 1.999], [7.138, 7.325, 2.079], [4.654, 8.345, 6.004], [6.282, 1.29, 10.455], [3.949, 5.918, 0.356], [10.675, 8.109, 7.01], [10.145, 0.571, 6.382]], "O": [[4.417, 7.297, 4.259], [5.751, 5.249, 5.429], [3.002, 9.869, 5.998], [6.153, 10.049, 10.092], [6.387, 7.747, 9.372], [10.51, 2.646, 1.05], [2.938, 9.229, 3.27], [7.071, 0.197, 6.892], [8.56, 6.034, 6.129], [2.623, 4.342, 0.283], [9.04, 9.043, 6.161], [6.53, 8.057, 6.48], [2.271, 10.441, 8.886], [8.739, 7.351, 0.118], [3.057, 6.724, 1.921], [0.171, 9.971, 7.715], [10.63, 5.851, 3.177], [0.217, 5.024, 5.753], [7.472, 5.28, 2.275], [0.565, 8.435, 9.981], [7.184, 5.709, 8.053], [6.796, 2.371, 8.952], [8.048, 2.817, 6.051], [0.46, 5.651, 0.084], [2.256, 1.338, 0.596], [6.262, 2.572, 4.138], [3.933, 9.708, 0.086], [9.435, 4.229, 7.791], [3.885, 6.556, 6.679], [4.349, 1.781, 9.724], [4.13, 2.523, 2.45], [0.603, 10.392, 4.796], [1.973, 8.105, 7.696], [6.066, 3.228, 1.032], [9.122, 9.617, 3.414], [0.085, 7.58, 5.077], [10.734, 0.211, 10.153], [8.217, 7.105, 3.766], [8.307, 4.053, 0.156], [2.735, 1.361, 4.319], [4.817, 4.648, 8.962], [7.311, 9.089, 1.24], [0.08, 2.448, 6.5], [1.903, 5.454, 8.666], [0.79, 3.218, 9.395], [9.802, 6.787, 8.381], [7.961, 2.016, 2.463], [9.367, 1.152, 4.506], [4.062, 7.102, 9.523], [8.443, 9.521, 8.907], [9.222, 1.478, 8.206], [2.199, 5.977, 4.36], [9.054, 3.947, 4.165], [5.143, 8.253, 2.03], [6.011, 5.747, 0.289], [5.431, 2.625, 6.907], [5.909, 0.542, 1.761], [4.356, 9.257, 7.912], [8.303, 0.992, 0.192], [0.132, 0.261, 2.274], [3.805, 3.848, 4.779], [1.987, 3.509, 2.739]], "Si": [[8.813, 5.695, 7.706], [10.228, 0.036, 3.702], [0.693, 9.812, 9.215], [2.805, 9.493, 7.545], [3.766, 7.886, 2.86], [1.365, 4.624, 9.908], [3.075, 2.794, 3.744], [6.982, 4.567, 0.889], [0.63, 6.088, 4.662]]}}, "structure_relaxed_by_dft": {"cubic_cell_side_angstrom": 10.736, "positions_angstrom": {"Al": [[9.737, 3.755, 5.856], [2.822, 2.874, 1.254], [10.225, 7.009, 10.145], [9.208, 8.25, 4.592], [8.857, 5.478, 3.365], [3.853, 5.774, 5.074], [8.981, 0.36, 9.456], [10.403, 2.796, 8.138], [2.982, 6.636, 8.137], [5.827, 6.042, 9.222], [8.098, 2.434, 4.246], [7.22, 1.871, 7.308], [5.936, 2.177, 2.434], [7.622, 8.617, 10.249], [8.812, 2.587, 0.946], [5.15, 2.979, 8.626], [5.501, 3.491, 5.423], [6.826, 6.329, 6.261], [7.616, 9.346, 7.149], [5.542, 9.707, 1.092], [3.313, 0.47, 10.201], [2.336, 10.382, 4.431], [0.502, 1.152, 0.863], [4.922, 8.776, 9.488]], "Mg": [[1.469, 5.427, 2.077], [7.985, 10.728, 1.995], [7.166, 7.321, 2.054], [4.65, 8.341, 5.987], [6.269, 1.288, 10.447], [3.94, 5.911, 0.353], [10.661, 8.098, 7.005], [10.132, 0.569, 6.375]], "O": [[4.422, 7.286, 4.245], [5.756, 5.239, 5.411], [2.992, 9.839, 5.983], [6.149, 10.031, 10.079], [6.379, 7.736, 9.35], [10.504, 2.662, 1.053], [2.935, 9.218, 3.255], [7.078, 0.202, 6.881], [8.56, 6.026, 6.128], [2.605, 4.333, 0.29], [9.029, 9.017, 6.164], [6.523, 8.047, 6.47], [2.267, 10.417, 8.883], [8.702, 7.328, 0.14], [3.05, 6.709, 1.914], [0.175, 9.962, 7.701], [10.62, 5.837, 3.169], [0.226, 5.017, 5.747], [7.472, 5.267, 2.26], [0.553, 8.422, 9.983], [7.166, 5.695, 8.041], [6.784, 2.364, 8.945], [8.035, 2.829, 6.045], [0.442, 5.636, 0.082], [2.247, 1.328, 0.609], [6.251, 2.564, 4.134], [3.929, 9.691, 0.093], [9.434, 4.22, 7.788], [3.886, 6.547, 6.669], [4.337, 1.768, 9.711], [4.124, 2.539, 2.449], [0.602, 10.385, 4.792], [1.961, 8.084, 7.689], [6.052, 3.226, 1.016], [9.107, 9.591, 3.419], [0.091, 7.569, 5.071], [10.71, 0.218, 10.134], [8.21, 7.088, 3.761], [8.293, 4.052, 0.129], [2.742, 1.348, 4.314], [4.802, 4.638, 8.953], [7.31, 9.095, 1.241], [0.082, 2.442, 6.48], [1.893, 5.44, 8.654], [0.798, 3.191, 9.379], [9.784, 6.781, 8.384], [7.947, 2.035, 2.453], [9.327, 1.139, 4.504], [4.053, 7.091, 9.504], [8.438, 9.508, 8.899], [9.205, 1.477, 8.182], [2.212, 5.969, 4.352], [9.048, 3.941, 4.157], [5.145, 8.235, 2.014], [5.998, 5.748, 0.283], [5.424, 2.618, 6.899], [5.892, 0.553, 1.761], [4.348, 9.243, 7.899], [8.295, 1.005, 0.19], [0.107, 0.267, 2.264], [3.804, 3.847, 4.779], [1.969, 3.499, 2.746]], "Si": [[8.799, 5.68, 7.709], [10.207, 0.034, 3.701], [0.688, 9.796, 9.207], [2.795, 9.475, 7.533], [3.766, 7.873, 2.847], [1.354, 4.609, 9.894], [3.066, 2.792, 3.749], [6.969, 4.567, 0.871], [0.643, 6.078, 4.652]]}}, "run_times": ["melt and quench on the learned potential PET-MAD-S 1.6 (with VASP's single points, to correct its pressure), 5 runs (98 to 103 atoms): 4,522 to 5,054 s each on 4 vCPUs (AMD EPYC).", "r²SCAN+rVV10 relaxation in VASP, 6 runs (96 to 103 atoms): 173 to 1,434 s each on 16 vCPUs (AMD EPYC, Intel Xeon).", "r²SCAN response to a field in VASP, 4 runs (98 to 103 atoms): 533 to 1,099 s each on 16 vCPUs (AMD EPYC, Intel Xeon).", "r²SCAN+rVV10 force constants in VASP, 4 runs (98 to 103 atoms): 422 to 681 s each on 16 vCPUs (AMD EPYC).", "r²SCAN+rVV10 elastic constants in VASP, 6 runs (96 to 103 atoms): 522 to 905 s each on 16 vCPUs (AMD EPYC, Intel Xeon).", "HSE06 levels in VASP, 4 runs (98 to 103 atoms): 65 to 115 s each on 16 vCPUs (AMD EPYC).", "r²SCAN optical spectrum in VASP, 4 runs (98 to 103 atoms): 345 to 755 s each on 16 vCPUs (AMD EPYC, Intel Xeon).", "melt and quench on the learned potential PET-MAD-S 1.6 (96 atoms): 3,343 s on 4 vCPUs (Intel Xeon)."]}